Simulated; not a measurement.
{"subject": "A step of wet etching: the Si–O bond of Si(OH)₂F–OSiH₃, attacked in water by OH⁻ with N(CH₃)₄⁺, with 3 further water molecules", "context": "The cluster is a free molecule that stands for one site of SiO₂, with no lattice to hold it. The etchant is met in concentrated TMAH. Clusters and etchants are crossed systematically, so this needn't be a workable etch, and one step's rate isn't a film's etch rate.", "cluster_smiles": "O[Si:1](O)(F)[O:2][SiH3]", "etchant_smiles": "[OH-:3].C[N+](C)(C)C", "numbered_atoms": "1 is the centre, 2 leaves it, and 3 or an atom like it attacks. Protons on N, O, S and halogens are free to move, so the names are of the starting forms.", "total_charge": 0, "method": {"search": "A learned potential (OrbMol-v2), with a correction for the solvent that we fitted to DFT, searched at random for the complexes, intermediates and saddles, with protons passing directly or by way of the other molecules. It kept only paths on which the named etchant breaks the named bond, though a water may bind the centre too, and which leave the cluster's other bonds whole. So an attack by another of the molecules, on another bond or on a capping group may be faster. Most of that search ran on a quicker network that we taught to copy the potential, which then refined the lowest. All structures are closed shells, so no path by way of radicals, or of the solid's own electrons and holes, was searched.", "structures_and_vibrations": "B3LYP-D4 in PySCF, in a C-PCM continuum of water with SMD's radii (but at least 2 Å for metals), then converged the lowest candidates, followed each saddle downhill to both its ends by relaxations in short steps, and gave the vibrations, by differences of its forces. Its basis is def2-SVP on H to F, and def2-TZVP on heavier atoms without the main groups' f functions, with diffuse functions on N, chalcogens and halogens. Every structure, vibration and energy here is from DFT or beyond. ", "energies": "Final energies are single points by PySCF, in the def2-TZVPD basis with density fitting, in SMD's continuum of water at 25 °C, with SMD18's radii for Br and I and at least 2 Å for each metal. Elements past Kr have def2's scalar-relativistic core potentials, and there is no other relativity, no spin–orbit coupling and no counterpoise correction. The second continuum is C-PCM, with 1.2 times the van der Waals radii (1.32 Å for H, and at least 2.4 Å for metals) and no surface tensions. The values in a vacuum are on the same structures. There most ions with two or more negative charges don't bind their last electrons, which only the basis holds in. CCSD(T) is a composite estimate of its basis limit in a vacuum, with ωB97M-V's solvation energy added: Hartree–Fock in quadruple zeta, MP2's correlation extrapolated from triple and quadruple zeta (both by PySCF), and Psi4's DLPNO-CCSD(T) less its local MP2 in triple zeta, with its normal cut-offs, but for a tight one on pairs and looser ones on triples. The bases are jun-cc-pV(n+d)Z for H, B to F and Al to Cl, cc-pwCVnZ for the d block, and aug-cc-pwCVnZ less its highest diffuse shell for the heavier p block, with core potentials from Cu on. The d block's outer cores and the heavier p block's d shells are correlated, and other cores are frozen. On 14 small reactions of ours, the local approximation was 0.014 eV (0.6% of their mean size) from canonical CCSD(T) on average, and at most 0.04 eV (3%), and bound every complex a little too weakly.", "charges_and_bond_orders": "Charges, Wiberg's bond orders (both in intrinsic atomic orbitals) and frontier levels are ωB97M-V's in SMD. Atoms are numbered by their lines in that point's own structure, and angles are in degrees.", "free_energies": "A free energy adds to each method's energy the zero-point and thermal terms of a rigid rotor and harmonic oscillator, with Grimme's free-rotor entropy for soft modes, at 1 mol/L. Each state is the lowest arrangement that was found for it, with no symmetry number or entropy of conformers, so values are for one bond. Changes of conformer and of hydrogen bonds, the moves of protons away from an intermediate's centre or within the reactants' and products' complexes, and a metal's uptake of water are all taken to be fast.", "barriers_and_rates": "The barrier is the largest rise in free energy along the path, from the separate reactants, their complex, or any intermediate that is reached before that rise's top. B3LYP-D4, with estimated thermal terms, judges which minima off the path are so reached. But where such a minimum seemed deep enough to raise the barrier, and its way in lay within about 30 kJ/mol of that top, ωB97M-V at 25 °C settles it for all methods. Every method's barrier is along the path that is lowest by ωB97M-V, which needn't be its own lowest. Rates are Eyring's, with no tunnelling or recrossing. The continuum is that of pure water at 25 °C at every temperature, which is a rough stand-in for a hot or concentrated bath, and its own entropy is counted in the energy. Bringing molecules together costs a gas's entropy here, so a barrier from the separate reactants probably grows too fast with temperature, by roughly 15 kJ/mol in 100 K, and these rates give no reliable activation energy."}, "known_errors": "These calculations missed their check against measurements, in every method. On 31 measured rates of molecules in water, ωB97M-V's barriers are 13 kJ/mol (17%) off on average, which is over a hundredfold in rate. It orders 49 of 53 clearly different pairs of molecules' rates rightly, but its differences are about as far off as the measured ones are large. Against 19 etch rates of Si, Ge and their compounds, each taken as one site's barrier, it's 27 kJ/mol (30%) off, and orders only 16 of 21 clear pairs rightly, so it doesn't predict selectivities. Its 22 activation energies are 30 kJ/mol (51%) too low on average. No molecule tested an oxidation, fluoride's attack on Si, or any bond of Si or Ge but Si–O, and nothing tested HfO₂, ZrO₂, a low-k film or any III–V compound but AlN. For Si–O bonds, ωB97M-V's barriers are 13 kJ/mol (19%) too high on average for four methylsiloxanes with H₃O⁺ and OH⁻, but 30 (30%) too low against six etch rates of silica. Water's own path also runs in such a bath, so a barrier above water's doesn't mean that this etchant slows the step. In our own tests, three new searches in place of the one, with an earlier and less thorough way of following them up, moved 102 barriers by 4 kJ/mol (6%) on average, 13 of them by over 10, and by at most 26. Converging and vibrating the structures again in a triple-zeta basis on every atom moved 21 smaller cases' barriers by 1.2 kJ/mol (1.4%) on average, and by at most 4. The forces leave out the grid's response. Adding it, on a finer grid, moved 34 structures' free energies by 0.3 kJ/mol on average (0.4% of a typical barrier), and by at most 3.", "separate_reactants": {"about": "The zero of every level is the cluster alone at 1 mol/L, and the etchant together with its waters at 1 mol/L, each in the continuum. That leaves out the coming together of C₄H₁₂N⁺ and OH⁻ from a dilute bath, whose free energy is +6 kJ/mol by ωB97M-V at 1 mol/L, from three waters round each.", "cluster": {"centre": "Si2", "centre's_charge": 2.03, "centre's_neighbours": [{"atoms": "Si2–O5", "group": "O(Si), which leaves", "length_ang": 1.601, "bond_order": 0.75, "charge": -1.02, "hydrogen_bonds_accepted": 0}, {"atoms": "Si2–O1", "group": "OH", "length_ang": 1.622, "bond_order": 0.77, "charge": -0.91, "hydrogen_bonds_accepted": 0, "angle_from_the_leaving_atom": 113}, {"atoms": "Si2–O3", "group": "OH", "length_ang": 1.62, "bond_order": 0.77, "charge": -0.91, "hydrogen_bonds_accepted": 0, "angle_from_the_leaving_atom": 109}, {"atoms": "Si2–F4", "group": "F", "length_ang": 1.611, "bond_order": 0.62, "charge": -0.59, "hydrogen_bonds_accepted": 0, "angle_from_the_leaving_atom": 107}], "highest_filled_eV": -11.373, "lowest_empty_eV": 0.613, "imaginary_modes_counted_as_real_per_cm": ["38i"]}, "etchant_with_its_waters": {"molecules": "C₄H₁₂N⁺ + OH⁻ + 3 H₂O", "highest_filled_eV": -9.823}}, "mechanism": "associative: the centre takes a new group, and the bond breaks afterwards", "lowest_path_found": [{"point": "the reactants' complex", "molecules": "Si₂H₄O₃F⁻ + C₄H₁₂N⁺ + 4 H₂O", "free_energy_at_25_C_kJ_per_mol": {"ωB97M-V": -31.2, "PBE0-D3(BJ)": -32.8, "r²SCAN-D4": -34.1, "LC-ωPBE-D3(BJ)": -27.7, "ωB97M-V in C-PCM": -34.7}, "energy_without_thermal_terms_by_ωB97M-V_kJ_per_mol": -108.5, "centre": "Si2", "centre's_charge": 1.92, "centre's_neighbours": [{"atoms": "Si2–O5", "group": "O(Si), which leaves", "length_ang": 1.641, "bond_order": 0.68, "charge": -1.03, "hydrogen_bonds_accepted": 0}, {"atoms": "Si2–O1", "group": "O", "length_ang": 1.573, "bond_order": 0.99, "charge": -1.07, "hydrogen_bonds_accepted": 2, "angle_from_the_leaving_atom": 113}, {"atoms": "Si2–O3", "group": "OH", "length_ang": 1.638, "bond_order": 0.75, "charge": -0.95, "hydrogen_bonds_accepted": 0, "angle_from_the_leaving_atom": 108}, {"atoms": "Si2–F4", "group": "F", "length_ang": 1.635, "bond_order": 0.58, "charge": -0.61, "hydrogen_bonds_accepted": 0, "angle_from_the_leaving_atom": 103}]}, {"point": "saddle 1", "what": "Between the two ends of its descents, Si2–O13 forms, H17 moves from O7 to O3 and H35 moves from O13 to O7.", "unstable_mode_per_cm": "172i", "that_mode_mostly_changes": ["O7–H35", "Si2–O13"], "free_energy_at_25_C_kJ_per_mol": {"ωB97M-V": 22.3, "PBE0-D3(BJ)": 23.6, "r²SCAN-D4": 17.2, "LC-ωPBE-D3(BJ)": 26.4, "ωB97M-V in C-PCM": 6.6}, "energy_without_thermal_terms_by_ωB97M-V_kJ_per_mol": -54.8, "centre": "Si2", "centre's_charge": 1.91, "centre's_neighbours": [{"atoms": "Si2–O5", "group": "O(Si), which leaves", "length_ang": 1.653, "bond_order": 0.68, "charge": -1.02, "hydrogen_bonds_accepted": 0}, {"atoms": "Si2–O1", "group": "OH", "length_ang": 1.649, "bond_order": 0.75, "charge": -0.93, "hydrogen_bonds_accepted": 0, "angle_from_the_leaving_atom": 118}, {"atoms": "Si2–O3", "group": "OH", "length_ang": 1.643, "bond_order": 0.76, "charge": -0.94, "hydrogen_bonds_accepted": 0, "angle_from_the_leaving_atom": 119}, {"atoms": "Si2–F4", "group": "F", "length_ang": 1.673, "bond_order": 0.53, "charge": -0.64, "hydrogen_bonds_accepted": 0, "angle_from_the_leaving_atom": 94}, {"atoms": "Si2–O13", "group": "OH₂", "length_ang": 2.115, "bond_order": 0.29, "charge": -0.77, "hydrogen_bonds_accepted": 0, "angle_from_the_leaving_atom": 85}], "other_changing_bonds": [{"atoms": "O7–H17", "length_ang": 1.663, "bond_order": 0.14}, {"atoms": "O7–H35", "length_ang": 1.406, "bond_order": 0.28}, {"atoms": "O13–H35", "length_ang": 1.074, "bond_order": 0.58}], "other_imaginary_modes_counted_as_real_per_cm": ["16i"]}, {"point": "intermediate 1", "what": "an adduct", "molecules": "Si₂H₆O₄F⁻ + C₄H₁₂N⁺ + 3 H₂O", "free_energy_at_25_C_kJ_per_mol": {"ωB97M-V": -32.0, "PBE0-D3(BJ)": -23.8, "r²SCAN-D4": -27.1, "LC-ωPBE-D3(BJ)": -27.2, "ωB97M-V in C-PCM": -39.4}, "energy_without_thermal_terms_by_ωB97M-V_kJ_per_mol": -120.1, "centre": "Si2", "centre's_charge": 1.9, "centre's_neighbours": [{"atoms": "Si2–O5", "group": "O(Si), which leaves", "length_ang": 1.74, "bond_order": 0.54, "charge": -1.02, "hydrogen_bonds_accepted": 1}, {"atoms": "Si2–O1", "group": "OH", "length_ang": 1.689, "bond_order": 0.67, "charge": -0.89, "hydrogen_bonds_accepted": 1, "angle_from_the_leaving_atom": 91}, {"atoms": "Si2–O3", "group": "OH", "length_ang": 1.687, "bond_order": 0.67, "charge": -0.88, "hydrogen_bonds_accepted": 1, "angle_from_the_leaving_atom": 91}, {"atoms": "Si2–F4", "group": "F", "length_ang": 1.764, "bond_order": 0.47, "charge": -0.67, "hydrogen_bonds_accepted": 0, "angle_from_the_leaving_atom": 180}, {"atoms": "Si2–O15", "group": "OH", "length_ang": 1.681, "bond_order": 0.69, "charge": -0.91, "hydrogen_bonds_accepted": 0, "angle_from_the_leaving_atom": 91}]}, {"point": "saddle 2", "what": "Between the two ends of its descents, Si2–O5 breaks.", "unstable_mode_per_cm": "141i", "that_mode_mostly_changes": ["Si2–O5"], "free_energy_at_25_C_kJ_per_mol": {"ωB97M-V": 8.6, "PBE0-D3(BJ)": 13.3, "r²SCAN-D4": 5.8, "LC-ωPBE-D3(BJ)": 16.9, "ωB97M-V in C-PCM": -4.2}, "energy_without_thermal_terms_by_ωB97M-V_kJ_per_mol": -71.2, "centre": "Si2", "centre's_charge": 1.93, "centre's_neighbours": [{"atoms": "Si2–O5", "group": "O(Si), which leaves", "length_ang": 2.346, "bond_order": 0.21, "charge": -1.06, "hydrogen_bonds_accepted": 1}, {"atoms": "Si2–O1", "group": "OH", "length_ang": 1.639, "bond_order": 0.75, "charge": -0.93, "hydrogen_bonds_accepted": 0, "angle_from_the_leaving_atom": 85}, {"atoms": "Si2–O3", "group": "OH", "length_ang": 1.653, "bond_order": 0.73, "charge": -0.92, "hydrogen_bonds_accepted": 0, "angle_from_the_leaving_atom": 80}, {"atoms": "Si2–F4", "group": "F", "length_ang": 1.651, "bond_order": 0.55, "charge": -0.63, "hydrogen_bonds_accepted": 0, "angle_from_the_leaving_atom": 175}, {"atoms": "Si2–O7", "group": "OH", "length_ang": 1.633, "bond_order": 0.76, "charge": -0.93, "hydrogen_bonds_accepted": 0, "angle_from_the_leaving_atom": 86}]}, {"point": "the products' complex", "molecules": "SiH₃O₃F + C₄H₁₂N⁺ + SiH₃O⁻ + 3 H₂O", "free_energy_at_25_C_kJ_per_mol": {"ωB97M-V": -32.3, "PBE0-D3(BJ)": -39.4, "r²SCAN-D4": -42.9, "LC-ωPBE-D3(BJ)": -30.2, "ωB97M-V in C-PCM": -41.1}, "energy_without_thermal_terms_by_ωB97M-V_kJ_per_mol": -105.2, "centre": "Si2", "centre's_charge": 1.97, "centre's_neighbours": [{"atoms": "Si2–O5", "group": "O(Si), which leaves", "length_ang": 3.594, "bond_order": 0, "charge": -1.02, "hydrogen_bonds_accepted": 3}, {"atoms": "Si2–O1", "group": "OH", "length_ang": 1.613, "bond_order": 0.81, "charge": -0.96, "hydrogen_bonds_accepted": 0}, {"atoms": "Si2–O3", "group": "OH", "length_ang": 1.625, "bond_order": 0.78, "charge": -0.95, "hydrogen_bonds_accepted": 0}, {"atoms": "Si2–F4", "group": "F", "length_ang": 1.619, "bond_order": 0.6, "charge": -0.6, "hydrogen_bonds_accepted": 0}, {"atoms": "Si2–O7", "group": "OH", "length_ang": 1.625, "bond_order": 0.77, "charge": -0.95, "hydrogen_bonds_accepted": 0}], "imaginary_modes_counted_as_real_per_cm": ["2i"]}], "barrier": {"at_25_C_kJ_per_mol": {"ωB97M-V": 53.5, "PBE0-D3(BJ)": 56.3, "r²SCAN-D4": 51.2, "LC-ωPBE-D3(BJ)": 54.1, "ωB97M-V in C-PCM": 41.3}, "range_over_the_methods_kJ_per_mol": 15.0, "that_range_as_percent_of_ωB97M-V's_barrier": 28, "by_ωB97M-V_it_runs": "from the reactants' complex to saddle 1", "its_parts_by_ωB97M-V_kJ_per_mol": {"energy_in_a_vacuum": 53.0, "the_continuum": 0.7, "zero_point_energy": -3.8, "thermal_enthalpy": -4.3, "minus_T_times_entropy": 7.9}, "the_same_rise_by_the_structures'_B3LYP-D4_kJ_per_mol": 66.0}, "rates": [{"celsius": 25, "barrier_by_ωB97M-V_kJ_per_mol": 53.5, "log10_of_the_rate_per_second_with_1_mol_per_L_of_etchant_with_its_parts_together": {"ωB97M-V": 3.4, "PBE0-D3(BJ)": 2.9, "r²SCAN-D4": 3.8, "LC-ωPBE-D3(BJ)": 3.3, "ωB97M-V in C-PCM": 5.6}}, {"celsius": 80, "barrier_by_ωB97M-V_kJ_per_mol": 54.5, "log10_of_the_rate_per_second_with_1_mol_per_L_of_etchant_with_its_parts_together": {"ωB97M-V": 4.8, "PBE0-D3(BJ)": 4.4, "r²SCAN-D4": 5.1, "LC-ωPBE-D3(BJ)": 4.7, "ωB97M-V in C-PCM": 6.6}}], "another_path": {"mechanism": "associative: the centre takes a new group, and the bond breaks afterwards", "points": ["the reactants' complex", {"point": "saddle 3", "what": "Between the two ends of its descents, Si2–O7 forms and H17 moves from O13 to O3.", "unstable_mode_per_cm": "117i", "that_mode_mostly_changes": ["Si2–O7"], "free_energy_at_25_C_kJ_per_mol": {"ωB97M-V": 25.6, "PBE0-D3(BJ)": 29.0, "r²SCAN-D4": 20.3, "LC-ωPBE-D3(BJ)": 31.3, "ωB97M-V in C-PCM": 13.7}, "energy_without_thermal_terms_by_ωB97M-V_kJ_per_mol": -50.5, "note": "By ωB97M-V, with the thermal terms, it lies under a neighbouring minimum, and so is no barrier from that side.", "centre": "Si2", "centre's_charge": 1.92, "centre's_neighbours": [{"atoms": "Si2–O5", "group": "O(Si), which leaves", "length_ang": 1.646, "bond_order": 0.68, "charge": -1.03, "hydrogen_bonds_accepted": 0}, {"atoms": "Si2–O1", "group": "OH", "length_ang": 1.655, "bond_order": 0.73, "charge": -0.91, "hydrogen_bonds_accepted": 0, "angle_from_the_leaving_atom": 118}, {"atoms": "Si2–O3", "group": "OH", "length_ang": 1.619, "bond_order": 0.82, "charge": -0.96, "hydrogen_bonds_accepted": 0, "angle_from_the_leaving_atom": 118}, {"atoms": "Si2–F4", "group": "F", "length_ang": 1.669, "bond_order": 0.53, "charge": -0.63, "hydrogen_bonds_accepted": 0, "angle_from_the_leaving_atom": 97}, {"atoms": "Si2–O7", "group": "OH₂", "length_ang": 2.197, "bond_order": 0.25, "charge": -0.75, "hydrogen_bonds_accepted": 0, "angle_from_the_leaving_atom": 82}], "other_changing_bonds": [{"atoms": "O3–H17", "length_ang": 1.035, "bond_order": 0.63}, {"atoms": "O13–H17", "length_ang": 1.51, "bond_order": 0.22}]}, {"point": "intermediate 2", "what": "an adduct", "molecules": "Si₂H₇O₄F + C₄H₁₂N⁺ + OH⁻ + 2 H₂O", "free_energy_at_25_C_kJ_per_mol": {"ωB97M-V": 28.2, "PBE0-D3(BJ)": 30.1, "r²SCAN-D4": 21.6, "LC-ωPBE-D3(BJ)": 31.4, "ωB97M-V in C-PCM": 20.5}, "energy_without_thermal_terms_by_ωB97M-V_kJ_per_mol": -56.1, "centre": "Si2", "centre's_charge": 1.9, "centre's_neighbours": [{"atoms": "Si2–O5", "group": "O(Si), which leaves", "length_ang": 1.663, "bond_order": 0.66, "charge": -1.03, "hydrogen_bonds_accepted": 0}, {"atoms": "Si2–O1", "group": "OH", "length_ang": 1.67, "bond_order": 0.71, "charge": -0.92, "hydrogen_bonds_accepted": 0, "angle_from_the_leaving_atom": 120}, {"atoms": "Si2–O3", "group": "OH", "length_ang": 1.639, "bond_order": 0.78, "charge": -0.95, "hydrogen_bonds_accepted": 0, "angle_from_the_leaving_atom": 119}, {"atoms": "Si2–F4", "group": "F", "length_ang": 1.712, "bond_order": 0.5, "charge": -0.64, "hydrogen_bonds_accepted": 0, "angle_from_the_leaving_atom": 93}, {"atoms": "Si2–O7", "group": "OH₂", "length_ang": 1.928, "bond_order": 0.38, "charge": -0.72, "hydrogen_bonds_accepted": 0, "angle_from_the_leaving_atom": 86}]}, {"point": "saddle 4", "what": "Between the two ends of its descents, H34 moves from O14 to O13 and H37 moves from O7 to O14.", "unstable_mode_per_cm": "940i", "that_mode_mostly_changes": ["O13–H34", "O14–H34"], "free_energy_at_25_C_kJ_per_mol": {"ωB97M-V": 27.0, "PBE0-D3(BJ)": 27.4, "r²SCAN-D4": 15.9, "LC-ωPBE-D3(BJ)": 29.4, "ωB97M-V in C-PCM": 15.2}, "energy_without_thermal_terms_by_ωB97M-V_kJ_per_mol": -47.3, "note": "By ωB97M-V, with the thermal terms, it lies under a neighbouring minimum, and so is no barrier from that side.", "centre": "Si2", "centre's_charge": 1.9, "centre's_neighbours": [{"atoms": "Si2–O5", "group": "O(Si), which leaves", "length_ang": 1.664, "bond_order": 0.66, "charge": -1.03, "hydrogen_bonds_accepted": 0}, {"atoms": "Si2–O1", "group": "OH", "length_ang": 1.672, "bond_order": 0.71, "charge": -0.92, "hydrogen_bonds_accepted": 0, "angle_from_the_leaving_atom": 120}, {"atoms": "Si2–O3", "group": "OH", "length_ang": 1.65, "bond_order": 0.75, "charge": -0.94, "hydrogen_bonds_accepted": 0, "angle_from_the_leaving_atom": 119}, {"atoms": "Si2–F4", "group": "F", "length_ang": 1.717, "bond_order": 0.49, "charge": -0.64, "hydrogen_bonds_accepted": 0, "angle_from_the_leaving_atom": 92}, {"atoms": "Si2–O7", "group": "OH₂", "length_ang": 1.891, "bond_order": 0.41, "charge": -0.74, "hydrogen_bonds_accepted": 0, "angle_from_the_leaving_atom": 86}], "other_changing_bonds": [{"atoms": "O7–H37", "length_ang": 1.05, "bond_order": 0.61}, {"atoms": "O13–H34", "length_ang": 1.224, "bond_order": 0.42}, {"atoms": "O14–H34", "length_ang": 1.203, "bond_order": 0.44}, {"atoms": "O14–H37", "length_ang": 1.481, "bond_order": 0.23}]}, "intermediate 1", "saddle 2", "the products' complex"], "barrier_at_25_C_kJ_per_mol": {"ωB97M-V": 59.4, "PBE0-D3(BJ)": 62.8, "r²SCAN-D4": 55.7, "LC-ωPBE-D3(BJ)": 59.1, "ωB97M-V in C-PCM": 55.2}}, "net_reaction": {"about": "That bond's reaction with the neutral reagent, between separate molecules in the continuum with no explicit water, each at 1 mol/L but for water, which is pure. Against eight measured equilibria, ωB97M-V's net reactions are 28 kJ/mol (109%) too favourable for the four in which HF replaces a borate's OH, and 6 (47%) off on average for the rest.", "smiles": "O + O[Si](O)(F)O[SiH3] >> O[SiH3] + O[Si](O)(O)F", "free_energy_at_25_C_kJ_per_mol": {"ωB97M-V": 3.5, "PBE0-D3(BJ)": 3.8, "r²SCAN-D4": 2.5, "LC-ωPBE-D3(BJ)": 5.3, "CCSD(T)": 6.0, "ωB97M-V in C-PCM": 4.3}, "energy_without_thermal_terms_by_ωB97M-V_kJ_per_mol": 18.3}, "starts_in_the_search": 9173, "series": ["Si–OSiH₃, with OH or F on the centre, in which what changes is the number of F groups on the centre", "Si(OH)₂F–OSiH₃ with each etchant"], "structures_ang": {"the separate cluster": ["O -0.941 -0.602 2.108", "Si -0.196 0.343 1.020", "O 1.367 0.497 1.417", "F -0.907 1.789 1.046", "O -0.298 -0.211 -0.478", "Si 0.208 -0.415 -2.037", "H -1.900 -0.738 2.070", "H 1.624 0.772 2.311", "H -0.472 0.583 -2.893", "H -0.159 -1.785 -2.459", "H 1.676 -0.231 -2.105"], "the reactants' complex": ["O -0.885 2.254 0.553", "Si -0.846 1.587 1.977", "O 0.637 1.214 2.565", "F -1.468 2.580 3.117", "O -1.796 0.254 2.092", "Si -2.219 -1.045 3.001", "O 2.752 1.512 0.900", "C 1.203 -1.822 0.580", "N 0.551 -1.777 -0.768", "C -0.928 -1.967 -0.616", "C 1.109 -2.871 -1.627", "C 0.815 -0.449 -1.411", "O -2.284 1.426 -1.513", "O -0.231 2.459 -3.145", "O 1.209 3.023 -0.765", "H -1.799 1.727 -0.683", "H 0.366 2.703 -2.406", "H -3.185 -1.854 2.222", "H -2.852 -0.603 4.269", "H -1.026 -1.869 3.313", "H 2.943 0.675 0.452", "H 2.282 -1.684 0.449", "H 0.992 -2.797 1.036", "H 0.791 -1.016 1.195", "H -1.321 -1.146 -0.006", "H -1.108 -2.931 -0.126", "H -1.386 -1.951 -1.612", "H 0.623 -2.826 -2.609", "H 0.905 -3.833 -1.143", "H 2.190 -2.716 -1.729", "H 0.338 -0.439 -2.397", "H 1.898 -0.316 -1.507", "H 0.389 0.334 -0.775", "H -3.097 1.951 -1.533", "H 1.422 1.299 1.961", "H -1.013 2.087 -2.678", "H 2.301 2.072 0.218", "H 1.342 3.973 -0.628", "H 0.385 2.778 -0.223"], "saddle 1": ["O -1.572 -2.994 1.575", "Si -1.344 -1.815 0.444", "O -1.600 -0.232 0.800", "F -2.857 -2.030 -0.239", "O -0.544 -2.212 -0.947", "Si 0.997 -2.544 -1.414", "O 0.295 0.595 2.442", "C -0.466 0.872 -2.764", "N -0.010 2.089 -2.016", "C 1.060 1.705 -1.040", "C -1.172 2.683 -1.276", "C 0.534 3.097 -2.983", "O 0.595 -1.534 1.240", "O 0.290 -0.658 4.733", "O 0.358 -3.091 3.547", "H -0.918 -3.097 2.301", "H -0.931 0.232 1.379", "H 1.862 -1.344 -1.427", "H 1.615 -3.598 -0.573", "H 0.901 -3.056 -2.806", "H 0.933 1.294 2.244", "H -1.248 1.171 -3.472", "H 0.394 0.451 -3.299", "H -0.857 0.147 -2.044", "H 0.650 0.963 -0.347", "H 1.903 1.281 -1.597", "H 1.373 2.604 -0.496", "H -0.822 3.572 -0.738", "H -1.945 2.955 -2.003", "H -1.552 1.933 -0.573", "H 1.378 2.645 -3.518", "H 0.865 3.977 -2.420", "H -0.262 3.370 -3.687", "H 0.851 -2.206 1.899", "H 0.604 -0.602 1.772", "H 0.298 -0.098 3.886", "H -0.548 -0.448 5.172", "H 0.574 -3.818 4.150", "H 0.320 -2.261 4.095"], "intermediate 1": ["O 1.052 3.631 -0.720", "Si 1.367 2.030 -0.282", "O 0.671 1.416 1.126", "F 2.732 2.591 0.685", "O 0.017 1.470 -1.226", "Si -0.060 0.972 -2.784", "O -2.527 1.901 -0.246", "C 1.299 -2.321 -0.350", "N 0.075 -2.492 0.500", "C -0.317 -3.938 0.528", "C -1.047 -1.680 -0.076", "C 0.368 -2.025 1.894", "O -1.569 4.555 -0.367", "O -1.763 0.932 2.269", "O 2.426 1.102 -1.202", "H 1.674 4.257 -0.323", "H 1.228 1.577 1.901", "H 0.448 -0.411 -2.966", "H 0.690 1.872 -3.698", "H -1.491 0.987 -3.184", "H -2.471 1.570 0.676", "H 1.571 -1.260 -0.362", "H 2.108 -2.920 0.082", "H 1.067 -2.664 -1.365", "H -0.522 -4.264 -0.499", "H 0.511 -4.516 0.954", "H -1.215 -4.043 1.148", "H -1.256 -2.048 -1.088", "H -0.735 -0.632 -0.110", "H -1.928 -1.799 0.565", "H 0.655 -0.970 1.851", "H -0.538 -2.151 2.500", "H 1.186 -2.633 2.299", "H -0.636 4.280 -0.507", "H -2.039 3.698 -0.275", "H -0.874 1.048 1.853", "H -1.883 -0.027 2.336", "H 3.352 1.199 -0.939", "H -1.627 1.705 -0.600"], "saddle 2": ["O 2.019 -1.109 -0.015", "Si 1.231 -2.024 1.093", "O 1.680 -3.606 1.261", "F 2.062 -1.502 2.420", "O 0.140 -2.970 -0.757", "Si -1.204 -3.857 -0.877", "O -0.254 -1.543 1.575", "C 0.177 4.067 0.792", "N 0.405 2.588 0.866", "C 1.837 2.320 1.221", "C 0.094 1.966 -0.463", "C -0.488 1.995 1.914", "O -1.649 -0.026 -2.582", "O -2.297 -0.681 0.006", "O 0.772 -1.246 -2.499", "H 1.693 -1.093 -0.939", "H 1.366 -4.122 0.502", "H -0.910 -5.294 -1.176", "H -2.022 -3.862 0.373", "H -2.102 -3.381 -1.974", "H -0.956 -1.344 0.909", "H 0.410 4.505 1.770", "H -0.874 4.244 0.534", "H 0.835 4.483 0.020", "H 2.044 2.776 2.196", "H 1.986 1.236 1.263", "H 2.475 2.763 0.447", "H -0.955 2.167 -0.704", "H 0.270 0.888 -0.392", "H 0.753 2.411 -1.218", "H -0.310 0.915 1.951", "H -0.248 2.459 2.878", "H -1.529 2.201 1.639", "H -2.208 -0.486 -3.226", "H -0.758 -0.451 -2.665", "H -2.102 -0.462 -0.940", "H -3.070 -1.264 -0.024", "H 0.474 -2.030 -1.909", "H 1.215 -1.631 -3.269"], "the products' complex": ["O -1.096 -0.118 -1.709", "Si -2.631 0.319 -1.477", "O -2.908 1.882 -1.826", "F -3.519 -0.594 -2.477", "O 0.698 1.672 -1.525", "Si 2.281 1.443 -1.760", "O -3.245 -0.062 -0.021", "C 1.262 -2.457 -0.154", "N 0.864 -1.988 1.213", "C 1.162 -0.525 1.343", "C -0.604 -2.219 1.413", "C 1.635 -2.750 2.248", "O -0.245 2.727 0.700", "O -1.981 1.121 2.008", "O -0.877 3.168 -2.991", "H -0.343 0.580 -1.633", "H -2.201 2.403 -2.303", "H 2.604 0.032 -2.128", "H 2.818 2.305 -2.856", "H 3.085 1.758 -0.540", "H -2.801 0.353 0.773", "H 2.336 -2.279 -0.283", "H 1.039 -3.528 -0.233", "H 0.689 -1.890 -0.896", "H 0.862 -0.195 2.344", "H 0.596 0.015 0.579", "H 2.239 -0.377 1.199", "H -0.803 -3.293 1.316", "H -0.878 -1.868 2.415", "H -1.152 -1.656 0.650", "H 1.405 -3.817 2.137", "H 2.705 -2.571 2.086", "H 1.333 -2.395 3.240", "H -0.703 3.533 0.420", "H 0.130 2.332 -0.146", "H -1.319 1.704 1.546", "H -1.448 0.473 2.494", "H -0.182 2.669 -2.459", "H -0.807 4.092 -2.708"], "saddle 3": ["O 3.890 0.801 -0.911", "Si 2.298 0.374 -0.772", "O 1.227 1.345 -0.043", "F 1.942 0.827 -2.338", "O 1.913 -1.220 -0.924", "Si 1.566 -2.305 -2.107", "O 2.951 -0.309 1.211", "C -2.525 1.275 0.138", "N -2.439 0.079 -0.762", "C -3.819 -0.417 -1.068", "C -1.750 0.463 -2.038", "C -1.658 -1.004 -0.079", "O 0.500 1.222 2.393", "O 0.765 -1.340 2.473", "O 2.946 1.736 3.029", "H 4.450 0.573 -0.157", "H 0.935 1.282 0.948", "H 2.715 -2.448 -3.036", "H 0.369 -1.899 -2.880", "H 1.301 -3.608 -1.451", "H 3.097 0.441 1.844", "H -1.509 1.621 0.354", "H -3.097 2.056 -0.377", "H -3.031 0.977 1.064", "H -4.305 -0.697 -0.126", "H -3.737 -1.288 -1.729", "H -4.377 0.387 -1.562", "H -0.745 0.823 -1.795", "H -2.336 1.253 -2.523", "H -1.693 -0.423 -2.681", "H -2.162 -1.256 0.861", "H -0.648 -0.633 0.117", "H -1.625 -1.877 -0.740", "H 0.542 -0.346 2.532", "H -0.299 1.729 2.591", "H 0.965 -1.615 3.380", "H 2.228 -0.837 1.638", "H 1.944 1.668 2.864", "H 3.212 2.591 2.660"], "intermediate 2": ["O 4.042 -0.603 0.428", "Si 2.406 -0.547 0.094", "O 1.707 0.823 -0.471", "F 2.631 -1.177 -1.481", "O 1.428 -1.813 0.550", "Si 1.051 -3.268 -0.118", "O 2.264 0.028 1.929", "C -2.051 1.312 -0.613", "N -2.258 -0.089 -1.104", "C -3.658 -0.239 -1.618", "C -1.286 -0.380 -2.208", "C -2.035 -1.051 0.024", "O 0.935 2.737 1.125", "O -0.117 0.949 2.627", "O 3.187 2.480 2.310", "H 4.575 -0.871 -0.334", "H 1.394 1.568 0.143", "H 0.171 -3.972 0.846", "H 2.272 -4.082 -0.341", "H 0.325 -3.122 -1.401", "H 2.751 0.889 2.113", "H -2.763 1.505 0.198", "H -1.023 1.405 -0.248", "H -2.225 2.002 -1.448", "H -4.355 -0.023 -0.799", "H -3.790 -1.268 -1.972", "H -3.804 0.471 -2.441", "H -0.270 -0.259 -1.816", "H -1.468 0.329 -3.025", "H -1.446 -1.409 -2.550", "H -2.743 -0.815 0.828", "H -1.004 -0.937 0.377", "H -2.204 -2.069 -0.346", "H 0.151 1.737 2.031", "H 0.528 3.530 0.752", "H -0.882 0.541 2.195", "H 1.322 0.214 2.225", "H 3.915 2.725 1.719", "H 2.328 2.749 1.821"], "saddle 4": ["O 4.046 0.550 -0.457", "Si 2.402 0.253 -0.524", "O 1.315 1.422 -0.103", "F 2.328 0.719 -2.175", "O 1.839 -1.277 -0.857", "Si 1.579 -2.134 -2.235", "O 2.604 -0.338 1.260", "C -2.410 0.827 0.413", "N -2.412 -0.078 -0.782", "C -3.824 -0.366 -1.190", "C -1.689 0.590 -1.914", "C -1.720 -1.362 -0.436", "O 0.526 1.612 2.473", "O 0.440 -0.801 2.465", "O 3.124 1.749 2.893", "H 4.397 0.926 -1.276", "H 1.010 1.508 0.840", "H 2.829 -2.263 -3.026", "H 0.530 -1.525 -3.085", "H 1.129 -3.487 -1.825", "H 2.970 0.366 1.862", "H -1.372 1.024 0.700", "H -2.918 1.761 0.142", "H -2.943 0.326 1.229", "H -4.335 -0.855 -0.352", "H -3.806 -1.026 -2.065", "H -4.316 0.582 -1.437", "H -0.662 0.796 -1.594", "H -2.210 1.525 -2.153", "H -1.695 -0.085 -2.777", "H -2.253 -1.829 0.401", "H -0.688 -1.136 -0.150", "H -1.742 -2.016 -1.315", "H 0.388 0.398 2.548", "H -0.283 2.078 2.723", "H 0.616 -1.146 3.351", "H 1.722 -0.645 1.740", "H 3.360 1.519 3.804", "H 2.127 1.840 2.887"]}, "run_times": ["search by a learned potential (OrbMol-v2) plus a model of solvation (39 atoms): 870 s on 32 vCPUs (AMD EPYC).", "convergence of saddles, with the descents to their ends, by B3LYP-D4 in C-PCM water, in PySCF, 4 runs (39 atoms): 1,045 to 2,232 s each on 16 vCPUs (AMD EPYC).", "relaxation of the lowest candidates by B3LYP-D4 in C-PCM water, in PySCF, 4 runs (39 atoms): 799 to 1,118 s each on 16 vCPUs (AMD EPYC).", "vibrations by B3LYP-D4 in C-PCM water, in PySCF, 8 runs (39 atoms): 1,174 to 4,066 s each on 32 vCPUs (AMD EPYC).", "search by a learned potential (OrbMol-v2) plus a model of solvation, 2 runs (11 to 28 atoms): 97 to 2,044 s each on 16 vCPUs (AMD EPYC).", "relaxation of the lowest candidates by B3LYP-D4 in C-PCM water, in PySCF, 4 runs (3 to 11 atoms): 17 to 236 s each on 4 vCPUs (AMD EPYC).", "vibrations by B3LYP-D4 in C-PCM water, in PySCF, 4 runs (3 to 11 atoms): 7 to 245 s each on 4 vCPUs (AMD EPYC).", "relaxation of the lowest candidates by B3LYP-D4 in C-PCM water, in PySCF (28 atoms): 419 s on 8 vCPUs (AMD EPYC).", "vibrations by B3LYP-D4 in C-PCM water, in PySCF (28 atoms): 659 s on 16 vCPUs (AMD EPYC).", "search by a learned potential (OrbMol-v2) plus a model of solvation, 3 runs (3 to 8 atoms): 10 to 142 s each on 4 vCPUs (AMD EPYC).", "def2-TZVPD single points in PySCF, in four functionals in SMD water, and in ωB97M-V also in C-PCM and a vacuum, 8 runs (39 atoms): 1,063 to 1,955 s each on 8 vCPUs (AMD EPYC, Intel Xeon).", "def2-TZVPD single points in PySCF, in four functionals in SMD water, and in ωB97M-V also in C-PCM and a vacuum, 5 runs (3 to 28 atoms): 18 to 758 s each on 4 vCPUs (AMD EPYC)."]}